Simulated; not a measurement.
{"formula": "SrSb2O6", "space_group": "P-31m", "property": "phonon spectrum", "method": {"name": "harmonic phonons by finite displacements in r²SCAN", "program": "The DFT code for the forces and phonopy 4.13 for the interpolation, with our own scripts for the force constants and sums", "known_error": "In our tests of r²SCAN on insulators without moments, the highest optical frequency at Γ, without any longitudinal shift, was typically 1.3% from the measured one (91 crystals) and the entropy at 298 K 1.2% (62), with nine in ten within about 6 and 4%, but one soft polar mode was 30% too low."}, "notes": ["The force constants are from frozen waves at 8 distinct wavevectors, on a superlattice that is at least 15 Å across.", "The LO–TO splitting is from Born charges and ε∞ found by perturbation theory with r²SCAN.", "The optical frequencies at Γ are without the shift of the longitudinal modes.", "The sums over the modes are given whether or not the crystal survives to each temperature, and leave out anharmonicity and thermal expansion.", "An instability between the calculated wavevectors could be missed, as could a weak one to a uniform strain.", "The Debye temperature is that of a Debye spectrum with the same mean frequency, and can lie far from the usual one, which rests on the sound waves.", "The dispersion's lines are in the reciprocal axes of the conventional cell, and run from Γ up to the wave that doubles the primitive cell. A point with * is interpolated, which is least sure for the lowest branches, and can make a real mode imaginary. At ζ = 0 the longitudinal modes have their shift for that direction.", "The values leave out spin–orbit coupling.", "The remaining notes are on the crystal's structure and ground state.", "The gap in r²SCAN is typically 20 to 30% too narrow, by our tests."], "values": {"has_imaginary_modes": false, "highest_frequency_cm-1": 693, "optical_frequencies_at_gamma_cm-1": [127, 127, 142, 150, 217, 217, 270, 303, 303, 305, 318, 318, 505, 505, 517, 517, 550, 550, 581, 601, 662, 663, 666, 666], "highest_longitudinal_frequency_at_gamma_cm-1": 693, "frequencies_at_zone_boundary_cm-1": {"L": [54, 76, 112, 121, 133, 145, 198, 210, 217, 243, 254, 276, 278, 346, 377, 502, 513, 546, 554, 569, 594, 595, 624, 643, 668, 670, 676], "A": [63, 63, 94, 110, 110, 156, 183, 201, 201, 277, 290, 312, 312, 316, 316, 500, 500, 531, 531, 550, 550, 605, 659, 661, 661, 664, 686], "M": [68, 85, 110, 114, 122, 145, 209, 212, 222, 249, 261, 267, 283, 342, 367, 504, 512, 546, 552, 573, 577, 583, 640, 662, 664, 674, 680]}, "dispersion_cm-1": {"(ζ, 0, 0)": {"ζ = 0": [0, 0, 0, 127, 140, 142, 150, 217, 217, 270, 303, 305, 318, 318, 347, 505, 505, 517, 540, 550, 581, 601, 662, 663, 666, 666, 693], "ζ = 1/4*": [40, 64, 112, 113, 133, 140, 147, 213, 222, 263, 287, 293, 297, 330, 359, 504, 511, 537, 546, 556, 574, 596, 655, 664, 664, 667, 690], "ζ = 1/2": [68, 85, 110, 114, 122, 145, 209, 212, 222, 249, 261, 267, 283, 342, 367, 504, 512, 546, 552, 573, 577, 583, 640, 662, 664, 674, 680]}, "(ζ, ζ, 0)": {"ζ = 0": [0, 0, 0, 127, 140, 142, 150, 217, 217, 270, 303, 305, 318, 318, 347, 505, 505, 517, 540, 550, 581, 601, 662, 663, 666, 666, 693], "ζ = 1/3*": [87, 87, 115, 119, 119, 140, 204, 204, 207, 256, 256, 295, 303, 303, 373, 481, 542, 547, 547, 571, 571, 588, 648, 648, 671, 676, 676], "ζ = 1/2": [68, 85, 110, 114, 122, 145, 209, 212, 222, 249, 261, 267, 283, 342, 367, 504, 512, 546, 552, 573, 577, 583, 640, 662, 664, 674, 680]}, "(0, 0, ζ)": {"ζ = 0": [0, 0, 0, 127, 127, 150, 187, 217, 217, 271, 303, 303, 305, 318, 318, 505, 505, 517, 517, 550, 550, 601, 662, 663, 666, 666, 687], "ζ = 1/4*": [42, 42, 66, 121, 121, 153, 185, 209, 209, 272, 300, 306, 306, 319, 319, 500, 500, 526, 526, 550, 550, 603, 661, 663, 663, 663, 687], "ζ = 1/2": [63, 63, 94, 110, 110, 156, 183, 201, 201, 277, 290, 312, 312, 316, 316, 500, 500, 531, 531, 550, 550, 605, 659, 661, 661, 664, 686]}}, "density_of_states": {"bin_width_cm-1": 40, "percent_of_modes": [0, 5, 9, 9, 3, 8, 8, 7, 4, 3, 0, 0, 5, 12, 8, 3, 15, 2]}, "mean_frequency_cm-1": 377, "mean_frequency_by_element_cm-1": {"Sr": 127, "Sb": 240, "O": 465}, "debye_temperature_of_the_mean_frequency_K": 724, "widest_gap_cm-1": 97, "branch_groups": [{"branches": 9, "range_cm-1": [0, 228], "kinetic_energy_percent": {"Sb": 37, "Sr": 32, "O": 31}}, {"branches": 6, "range_cm-1": [236, 384], "kinetic_energy_percent": {"O": 67, "Sb": 31}}, {"branches": 12, "range_cm-1": [481, 693], "kinetic_energy_percent": {"O": 93}}], "zero_point_energy_meV_per_atom": 70.2, "vibrational_free_energy_meV_per_atom": {"50 K": 70, "100 K": 68, "200 K": 59, "298 K": 43, "600 K": -42, "1000 K": -210}, "vibrational_entropy_J_per_K_mol_atoms": {"50 K": 1.5, "100 K": 5.1, "200 K": 12.6, "298 K": 19.2, "600 K": 33.9, "1000 K": 46.0}, "isochoric_heat_capacity_J_per_K_mol_atoms": {"50 K": 3.2, "100 K": 7.6, "200 K": 14.4, "298 K": 18.5, "600 K": 22.9, "1000 K": 24.2}, "isochoric_specific_heat_at_298_K_J_per_g_K": 0.389, "mean_on_site_force_constant_N_per_m": {"Sr": 97, "Sb": 607, "O": 235}, "rms_displacement_along_one_axis_at_298_K_Å": {"Sr": 0.087, "Sb": 0.066, "O": 0.087}, "rms_displacement_along_one_axis_at_0_K_Å": {"Sr": 0.041, "Sb": 0.031, "O": 0.055}, "rms_displacement_by_axis_at_298_K_Å": {"Sr": {"c": 0.076, "perpendicular to c": 0.093}, "Sb": {"c": 0.077, "perpendicular to c": 0.06}, "O": {"c": 0.091, "perpendicular to c": 0.084}}}, "structure": {"cell": {"a": 5.291, "c": 5.397}, "sites": [["Sr", "1a", 0, 0, 0], ["Sb", "2d", "1/3", "2/3", 0.5], ["O", "6k", 0.3771, 0, 0.2951]], "relaxed_in": "r²SCAN", "starting_structure": "a measured one from the Crystallography Open Database"}, "ground_state": {"method": "r²SCAN", "program": "dft", "energy_above_hull_meV_per_atom": 0, "magnetic_order": "none"}, "notes_on_the_results": {"notes": ["The zone's boundary is listed only where a wave doubles the cell. The softest mode there has 45% of its kinetic energy on Sr, 40% on Sb and 15% on O, and moves the atoms mostly perpendicular to c. Sr moves furthest."]}, "run_times": {"this_property": ["r²SCAN single point, 29 runs: from 8 s (9 atoms, 96 k-points) to 26 s (18 atoms, 48 k-points) on 4 vCPUs (AMD EPYC), summing to 9.7 min.", "r²SCAN single point, 25 runs: from 10 s (27 atoms, 32 k-points) to 35 s (54 atoms, 16 k-points) on 16 vCPUs (AMD EPYC), summing to 8.6 min.", "r²SCAN DFPT permittivity and Born charges with their ground state (9 atoms, 81 k-points, further k-points of its own for the field's response): 21 s on 4 vCPUs (AMD EPYC).", "phonopy, phonon spectrum and thermal properties from given force constants (9 atoms): 4 s on 4 vCPUs (AMD EPYC).", "phonopy, phonon density of states from given force constants (9 atoms): 3 s on 4 vCPUs (AMD EPYC).", "phonopy, phonon dispersion from given force constants (9 atoms): 2 s on 4 vCPUs (AMD EPYC).", "Together these used 3.0 vCPU-hours."]}}